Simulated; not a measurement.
{"material": "Cmcm TiSi₂(010) on P4/mmm TiAl(110)", "family": "joints between two conductors", "design": {"substrate": "TiAl", "film": "TiSi2 Cmcm", "fit": 1}, "method": "One abrupt interface between two stoichiometric slabs in vacuum, at 0 K, with the film strained to the substrate. Indices are on the axes of each space group's standard setting. Each crystal was relaxed beforehand in r²SCAN+rVV10 in VASP. The learned potential PET-MAD ranked its faces and endings, and with D3 chose the arrangement, and but for magnetic metals and some other magnets set the film's thinning and inner displacements and each slab's far face, which DFT holds as they are. r²SCAN+rVV10 in our DFT code (PAW, 480 eV, dipole correction) relaxed up to 6 Å on each side of the interface, and the same atoms of each slab alone, for up to three pairs of endings. The values are those of the pair with the highest work of separation less the cost of its two cuts, which is the potential's less what the bare slabs gain in DFT.", "check_against_measurements": {"summary": "The works were compared with published values for 30 pairs. The 6 pairs of solid elements, whose values rest on estimated surface energies, were 0.27 J/m² off (root mean square), but the 24 of a metal on a carbide, nitride or boride, mostly measured as liquid drops and then raised by 28% (the median by which the solid metals' calculated surface energies exceed their liquids' measured surface tensions), were 1.3 J/m² too high on average, and their differences hardly beat predicting none (1.15 against 1.26 J/m²). The work functions of 41 faces, nearly all of elements, were 0.31 eV off, and 0.11 eV too low on average. Works between other compounds, and the distance, are unchecked. About a fifth of the library was added after this comparison: most of its magnets, ordered alloys and semimetals, every crystal of over 24 atoms, and those with Pr, Nd or a noble gas.", "properties": {"work of separation": {"bar": "missed, with an error in a change of 1.18 J/m², against a bar of 0.45 and 1.44 for predicting no change", "least_change_taken_as_resolved": "1.45 J/m²"}, "contact potential": {"bar": "missed, with an error in a change of 0.41 eV, against a bar of 0.30 and 0.82 for predicting no change", "least_change_taken_as_resolved": "0.45 eV"}}}, "warnings": ["Nothing tests how far the two crystals would react in time, or whether this interface could be grown. Other faces, endings or oxygen contents can give very different values."], "substrate": {"formula": "TiAl", "space_group": "P4/mmm", "lattice_lengths_A": [2.806, 2.806, 4.061], "face": "(110)", "cells_in_the_ending": 1, "outer_planes_before_relaxing": "TiAl, TiAl at 2.0 Å", "on_the_relaxed_bare_face": "each element's outermost atom lies at a depth of 0.0 Å for Al and 0.0 Å for Ti", "bare_work_function_eV": 4.18}, "film": {"formula": "TiSi2", "space_group": "Cmcm", "lattice_lengths_A": [3.522, 13.501, 3.563], "face": "(010)", "cells_in_the_ending": 1, "outer_planes_before_relaxing": "Si₂, Ti at 2.0 Å, Si at 2.6 Å", "on_the_relaxed_bare_face": "each element's outermost atom lies at a depth of 0.0 Å for Si and 2.1 Å for Ti", "note": "The lattice lengths are the unstrained crystal's, and the bare levels the strained film's.", "bare_work_function_eV": 5.29}, "fit": "5 cells of TiSi₂(010) on 4 of TiAl(110), with [201] along [1-10], in 64.5 Å² and 108 atoms; the film is strained by +2.3% and +0.4% in the plane and −0.5% along its normal", "values": {"work_of_separation_J_per_m2": 3.39, "shortest_distance_across_A": 2.5, "contact_potential_eV": 1.1}, "standard_errors": {"work_of_separation_J_per_m2": 0.17, "contact_potential_eV": 0.51, "shortest_distance_across_A": 0.04}, "definitions": {"work_of_separation_J_per_m2": "The energy to part the interface into two relaxed slabs, with the film still strained.", "shortest_distance_across_A": "The shortest distance between an atom of the substrate and one of the film.", "contact_potential_eV": "The film's work function less the substrate's, on the bare faces that join.", "standard_errors": "Rough allowances for tied endings, a field in a slab, charge in r²SCAN's bands or a semimetal's gap on the k-mesh. They aren't statistical, and leave out the method's own error."}, "search": ["the learned potential PET-MAD, with D3's dispersion, relaxed 30 placings of 3 pairs of endings, and has a work of separation of 3.68 J/m² for this one", "TiAl ends, before relaxing and in one cell of its face, in TiAl, TiAl at 2.0 Å", "TiSi₂ ends, before relaxing and in one cell of its face, in Si₂, Ti at 2.0 Å, Si at 2.6 Å", "TiAl's (110) is (100) on the fcc-like axes that are often used for it"], "other_endings": ["in the same DFT with TiSi₂ ending in Si, Ti at 0.6 Å, Si₂ at 2.6 Å, which ranks 0.24 J/m² behind: contact potential +0.09 eV and work of separation 3.06 J/m², with a bare work function of 4.28 eV for TiSi₂ and Si–Al nearest across (its joined cell's furthest atom, of Al, moved 0.65 Å)", "in the same DFT with TiSi₂ ending in Ti, Si at 0.6 Å, Si at 2.2 Å, Ti at 2.8 Å, which ranks 0.29 J/m² behind: contact potential −0.50 eV and work of separation 3.08 J/m², with a bare work function of 3.68 eV for TiSi₂ and Si–Al nearest across (its joined cell's furthest atom, of Al, moved 0.40 Å)", "another pair of endings ties with the first, in this ranking or in the potential's alone, so its values could have come first"], "bonding": "shortest distance across 2.50 Å (Si–Ti, the film's atom first); contacts within 1.17 times their covalent radii and 0.7 Å of both atoms' shortest: Si–Ti 24.8 per nm² at 2.50–3.12 Å, Si–Al 9.3 per nm² at 2.53–2.68 Å", "structure": {"cell_A": [[7.937, 0.0, 0.0], [0.0, 8.123, 0.0], [0.0, 0.0, 38.4]], "symbols": "Ti Al Ti Al Ti Al Ti Al Ti Al Ti Al Ti Al Ti Al Ti Al Ti Al Ti Al Ti Al Ti Al Ti Al Ti Al Ti Al Ti Al Ti Al Ti Al Ti Al Ti Al Ti Al Ti Al Ti Al Ti Si Si Ti Si Si Ti Si Si Ti Si Si Ti Si Si Ti Si Si Ti Si Si Ti Si Si Ti Si Si Ti Si Si Ti Si Si Ti Si Si Ti Si Si Ti Si Si Ti Si Si Ti Si Si Ti Si Si Ti Si Si Ti Si Si Ti Si Si", "substrate_atoms": 48, "positions_from_the_learned_potential_A": [[1.98, 8.12, 7.59], [3.97, 2.03, 7.59], [0.0, 8.12, 9.56], [1.98, 2.03, 9.53], [1.98, 8.12, 11.53], [7.94, 2.03, 11.53], [7.92, 8.1, 13.48], [1.97, 2.02, 13.5], [1.99, 8.12, 15.45], [7.93, 2.03, 15.38], [7.7, 7.62, 17.8], [1.61, 1.84, 17.4], [1.98, 4.06, 7.59], [3.97, 6.09, 7.59], [0.0, 4.06, 9.56], [1.98, 6.09, 9.53], [1.98, 4.06, 11.53], [7.94, 6.09, 11.53], [0.0, 4.09, 13.49], [2.0, 6.1, 13.5], [1.99, 4.06, 15.49], [7.94, 6.12, 15.46], [0.27, 4.51, 17.65], [2.36, 6.28, 17.4], [5.95, 8.12, 7.59], [7.93, 2.03, 7.59], [3.97, 8.12, 9.56], [5.95, 2.03, 9.53], [5.95, 8.12, 11.53], [3.97, 2.03, 11.53], [3.99, 0.03, 13.48], [5.96, 2.03, 13.52], [5.96, 0.0, 15.56], [3.98, 2.0, 15.45], [4.21, 0.47, 17.77], [6.39, 2.19, 17.51], [5.95, 4.06, 7.59], [7.93, 6.09, 7.59], [3.97, 4.06, 9.56], [5.95, 6.09, 9.53], [5.95, 4.06, 11.53], [3.97, 6.09, 11.53], [3.97, 4.03, 13.49], [5.94, 6.09, 13.52], [5.96, 4.06, 15.5], [3.98, 6.1, 15.38], [3.72, 3.6, 17.66], [5.51, 5.92, 17.51], [3.58, 3.24, 30.81], [2.78, 5.68, 30.63], [1.99, 4.05, 28.91], [4.37, 4.86, 28.28], [3.58, 3.24, 26.33], [2.78, 5.68, 26.32], [1.99, 4.06, 24.34], [4.37, 4.87, 23.79], [0.4, 4.86, 22.22], [2.78, 5.7, 21.61], [1.99, 4.06, 19.61], [4.39, 4.87, 19.71], [5.16, 6.49, 30.81], [4.37, 0.81, 30.63], [3.58, 7.3, 28.91], [5.96, 8.11, 28.28], [5.17, 6.49, 26.33], [4.37, 0.81, 26.32], [3.58, 7.31, 24.34], [5.96, 8.12, 23.78], [1.99, 8.12, 22.2], [4.39, 0.81, 21.54], [3.55, 7.16, 19.67], [5.96, 0.01, 19.61], [6.75, 1.62, 30.81], [5.96, 4.06, 30.63], [5.16, 2.43, 28.91], [7.54, 3.24, 28.28], [6.75, 1.62, 26.33], [5.96, 4.06, 26.32], [5.17, 2.43, 24.34], [7.55, 3.25, 23.8], [3.58, 3.25, 22.22], [5.96, 4.06, 21.66], [5.13, 2.5, 19.67], [7.53, 3.25, 19.71], [0.4, 4.87, 30.81], [7.54, 7.3, 30.63], [6.75, 5.68, 28.91], [1.19, 6.49, 28.28], [0.4, 4.87, 26.33], [7.55, 7.31, 26.32], [6.75, 5.68, 24.34], [1.19, 6.5, 23.77], [5.16, 6.5, 22.24], [7.53, 7.3, 21.54], [6.79, 5.61, 19.67], [1.18, 6.39, 19.64], [1.99, 8.11, 30.81], [1.19, 2.43, 30.63], [0.4, 0.81, 28.91], [2.78, 1.62, 28.28], [1.99, 8.12, 26.33], [1.2, 2.43, 26.32], [0.4, 0.81, 24.34], [2.79, 1.62, 23.77], [6.75, 1.62, 22.24], [1.2, 2.41, 21.61], [0.44, 0.95, 19.67], [2.81, 1.72, 19.64]], "relaxed_positions_A": [[1.98, 8.12, 7.59], [3.97, 2.03, 7.59], [0.0, 8.12, 9.56], [1.98, 2.03, 9.53], [1.98, 8.12, 11.53], [7.94, 2.03, 11.53], [7.92, 8.07, 13.48], [1.97, 2.03, 13.52], [1.98, 8.12, 15.45], [7.93, 2.03, 15.42], [7.69, 7.73, 17.69], [1.62, 1.8, 17.45], [1.98, 4.06, 7.59], [3.97, 6.09, 7.59], [0.0, 4.06, 9.56], [1.98, 6.09, 9.53], [1.98, 4.06, 11.53], [7.94, 6.09, 11.53], [0.0, 4.11, 13.48], [2.0, 6.09, 13.52], [1.99, 4.06, 15.5], [7.94, 6.09, 15.48], [0.29, 4.54, 17.74], [2.35, 6.32, 17.45], [5.95, 8.12, 7.59], [7.93, 2.03, 7.59], [3.97, 8.12, 9.56], [5.95, 2.03, 9.53], [5.95, 8.12, 11.53], [3.97, 2.03, 11.53], [3.98, 0.05, 13.48], [5.97, 2.04, 13.53], [5.96, -0.0, 15.52], [3.97, 2.03, 15.47], [4.22, 0.37, 17.66], [6.35, 2.24, 17.55], [5.95, 4.06, 7.59], [7.93, 6.09, 7.59], [3.97, 4.06, 9.56], [5.95, 6.09, 9.53], [5.95, 4.06, 11.53], [3.97, 6.09, 11.53], [3.97, 4.01, 13.48], [5.94, 6.08, 13.53], [5.95, 4.06, 15.49], [3.98, 6.09, 15.42], [3.69, 3.57, 17.74], [5.56, 5.87, 17.55], [3.57, 3.25, 30.88], [2.78, 5.68, 30.7], [1.98, 4.06, 28.99], [4.37, 4.87, 28.35], [3.57, 3.25, 26.4], [2.78, 5.69, 26.39], [1.99, 4.06, 24.42], [4.37, 4.87, 23.89], [0.41, 4.86, 22.28], [2.79, 5.72, 21.7], [1.99, 4.06, 19.7], [4.4, 4.91, 19.77], [5.16, 6.49, 30.88], [4.37, 0.81, 30.7], [3.57, 7.31, 28.99], [5.95, 8.12, 28.35], [5.16, 6.5, 26.4], [4.37, 0.81, 26.39], [3.57, 7.31, 24.42], [5.96, 8.12, 23.87], [1.99, 8.12, 22.26], [4.39, 0.82, 21.69], [3.53, 7.25, 19.73], [5.95, 0.01, 19.63], [6.75, 1.62, 30.88], [5.95, 4.06, 30.7], [5.16, 2.43, 28.99], [7.54, 3.24, 28.35], [6.75, 1.62, 26.4], [5.96, 4.06, 26.39], [5.16, 2.44, 24.42], [7.54, 3.25, 23.89], [3.57, 3.26, 22.28], [5.95, 4.06, 21.76], [5.11, 2.51, 19.74], [7.51, 3.21, 19.77], [0.4, 4.87, 30.88], [7.54, 7.31, 30.7], [6.75, 5.68, 28.99], [1.19, 6.49, 28.35], [0.4, 4.87, 26.4], [7.54, 7.31, 26.39], [6.75, 5.69, 24.42], [1.19, 6.5, 23.86], [5.16, 6.5, 22.3], [7.52, 7.3, 21.68], [6.8, 5.61, 19.74], [1.15, 6.43, 19.69], [1.98, 8.12, 30.88], [1.19, 2.43, 30.7], [0.4, 0.81, 28.99], [2.78, 1.62, 28.35], [1.99, 8.12, 26.4], [1.19, 2.44, 26.39], [0.4, 0.81, 24.42], [2.78, 1.62, 23.86], [6.75, 1.62, 22.3], [1.19, 2.41, 21.7], [0.44, 0.88, 19.73], [2.82, 1.68, 19.69]], "largest_force_eV_per_A": 0.068}, "run_times": ["structure search with the learned potential PET-MAD and D3 (108 atoms): 206 s on 16 vCPUs (AMD EPYC).", "r²SCAN+rVV10 relaxation of a slab in our DFT code, 7 runs (48 to 108 atoms): 23 to 183 s each on 16 vCPUs (AMD EPYC, Intel Xeon).", "r²SCAN+rVV10 single point of a slab in our DFT code, 7 runs (48 to 108 atoms): 29 to 201 s each on 16 vCPUs (Intel Xeon)."]}